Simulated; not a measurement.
{"formula": "CrCo3P4", "space_group": "Pm", "property": "relaxed structure and formation energy", "method": {"name": "r²SCAN", "program": "dft", "known_error": "On magnetic metals in our tests, it missed measured formation enthalpies by 0.08 eV per atom and volumes by 2% on average. Its competing phases and elements may have used one too. Put on one zero, their energies agreed within 0.13 meV per atom in nine of ten, but about one magnetic run in fifty ended in another state."}, "notes": ["A learned potential took the relaxation's first steps, and DFT finished it. No distortion of lower symmetry was looked for, except any that an order of spins or orbitals brings, so the crystal may be unstable against one.", "The hull is built from a list of measured and predicted phases of these elements, in the same method. Most of those were relaxed by a learned potential and then loosely by DFT, which in a few left the potential's cell as it was.", "In our tests the cohesive energies of 22 transition metals missed by 0.4 eV per atom on average, and a compound carries its elements' errors in proportion.", "A label such as Co1 counts that element's sites, in the structure's order.", "Our list of phases has no other structure of this formula, so none was compared.", "r²SCAN puts the magnetic metals Cr, Fe and Co too low in energy beside many of their compounds, so one that has been made can seem unstable, most of all where that element is among its competing phases. In our tests, the formation energies of CoSb, Co₂P, Zr₂Co, HfCo₂, FeGe, FeSi and Cr₃Si lay about 0.1 to 0.2 eV per atom above measured ones, but those of Pt's alloys with Cr or Fe (CrPt₃, FePt, FePt₃ and Fe₃Pt) lay about as far below."], "caution": "Some of these results are doubtful; see the notes after them.", "structure": {"cell": {"a": 5.082, "b": 3.19, "c": 5.669, "beta": 90.32}, "sites": [["Cr", "1a", 0, 0, 0], ["Co", "1a", 0.4966, 0, 0.1077], ["Co", "1b", 0.4976, 0.5, 0.5134], ["Co", "1b", 0.9989, 0.5, 0.6007], ["P", "1a", 0.182, 0, 0.3796], ["P", "1a", 0.6908, 0, 0.7262], ["P", "1b", 0.3072, 0.5, 0.8812], ["P", "1b", 0.7997, 0.5, 0.2341]], "relaxed_in": "r²SCAN", "before_relaxation": {"source": "a calculated one, made by putting other elements into a structure from the Materials Project or the Crystallography Open Database and relaxing it with the learned potential PET-OMat", "space_group": "Pm", "cell": {"a": 5.159, "b": 3.162, "c": 5.701, "beta": 90.62}, "sites": [["Cr", "1a", 0, 0, 0], ["Co", "1a", 0.4976, 0, 0.1057], ["Co", "1b", 0.4937, 0.5, 0.5086], ["Co", "1b", 0.9955, 0.5, 0.6017], ["P", "1a", 0.1803, 0, 0.3759], ["P", "1a", 0.6898, 0, 0.7245], ["P", "1b", 0.307, 0.5, 0.8777], ["P", "1b", 0.7987, 0.5, 0.2337]]}}, "values": {"formation_energy_eV_per_atom": -0.508, "energy_above_hull_meV_per_atom": 21, "cohesive_energy_eV_per_atom": 4.41, "band_gap_eV": 0.0, "states_at_fermi_level_per_eV_per_atom": 0.28, "unenhanced_sommerfeld_coefficient_mJ_per_K2_per_mol_of_atoms": 0.66, "density_g_per_cm3": 6.37, "volume_Å3_per_atom": 11.49, "magnetic_order": "antiferromagnetic", "kind_of_order_is_decided_in_this_method": true, "net_moment_μB_per_formula_unit": 0.0, "dimensions_of_bonding": 3, "is_polar": true, "nearest_neighbours_Å": {"Cr–P": 2.2, "Co–P": 2.21}, "neighbours": {"Cr": "6 P at 2.20 to 2.34 Å and 4 Co (1 at 2.59, 1 at 2.63 and 2 at 2.77 Å) [CrP₆ octahedron, angles 69 to 106°]", "Co1 and Co3": "6 P at 2.23 to 2.38 Å, 2 Cr at 2.59 to 2.77 Å and 2 Co at 2.58 to 2.80 Å [CoP₆ octahedron, angles 70 to 105°]", "Co2": "6 P at 2.21 to 2.38 Å and 4 Co (1 at 2.58, 1 at 2.59 and 2 at 2.80 Å) [CoP₆ octahedron, angles 72 to 104°]", "P1": "5 Co (3 at 2.23 and 2 at 2.38 Å), 1 Cr at 2.34 Å and 2 P at 2.64 Å", "P2": "1 Cr at 2.20 Å and 5 Co (2 at 2.22, 2 at 2.35 and 1 at 2.38 Å)", "P3": "4 Co (1 at 2.23, 2 at 2.26 and 1 at 2.30 Å) and 2 Cr at 2.33 Å", "P4": "4 Co (1 at 2.21, 1 at 2.31 and 2 at 2.33 Å), 2 Cr at 2.31 Å and 2 P at 2.64 Å"}, "shortest_distances_of_other_pairs_Å": {"Cr–Cr": 3.19}, "lowest_mixture_of_other_formulas": [{"formula": "CoP2", "space_group": "P2_1/c", "share_of_atoms": 0.375, "formation_energy_eV_per_atom": -0.519, "structure_is_from": "the Materials Project"}, {"formula": "CrCoP", "space_group": "Pnma", "share_of_atoms": 0.375, "formation_energy_eV_per_atom": -0.555, "structure_is_from": "the Materials Project"}, {"formula": "CoP", "space_group": "Pnma", "share_of_atoms": 0.25, "formation_energy_eV_per_atom": -0.505, "structure_is_from": "the Materials Project"}], "energy_above_that_mixture_meV_per_atom": 21}, "notes_on_the_results": {"notes": ["The states at the Fermi level are averaged over about 0.1 eV. Its bands overlap so little that this average may be what gives it most of them, so they and the Sommerfeld coefficient are only rough.", "Through its 6 P, Cr shares faces with 2 Co, edges with 2 Cr and 4 Co, and corners with 12 Co. Through its 6 P, Co1 shares faces with 2 Cr, edges with 6 Co, and corners with 4 Cr and 8 Co (Co–P–Co 124 to 135°). Through its 6 P, Co2 shares faces with 2 Co, edges with 6 Co, and corners with 8 Cr and 4 Co (Co–P–Co 126 to 128°). Through its 6 P, Co3 shares faces with 2 Co, edges with 4 Cr and 2 Co, and corners with 12 Co (Co–P–Co 124 to 135°).", "The formation energy is relative to antiferromagnetic bcc Cr, ferromagnetic fcc Co (lower in r²SCAN than its usual form) and black P (measured enthalpies usually start from red P or else from white P, which lies higher).", "The relaxed crystal is itself among the listed phases, one from OQMD.", "Only some starts reach its moments, and DFT often gives such a metal moments that the real one lacks, so this one's may not be real.", "It has no gap, as the valence and conduction bands overlap, by at least 0.20 eV."]}, "run_times": {"relaxation_and_ground_state": ["The learned potential PET-OMat, first guess at the structure, which DFT may not use (8 atoms): 9 s on 4 vCPUs (Intel Xeon).", "r²SCAN single point, 9 runs (8 atoms): from 13 s (450 k-points, light settings) to 24 s (96 k-points, spin-polarised) on 4 vCPUs (AMD EPYC), summing to 2.5 min.", "r²SCAN single point, 32 runs: from 9 s (8 atoms, 924 k-points) to 1.8 min (32 atoms, 120 k-points, spin-polarised, light settings) on 16 vCPUs (AMD EPYC), summing to 16 min.", "r²SCAN relaxation, 7 runs: from 19 s (8 atoms, 400 k-points, 7 steps) to 2.0 min (16 atoms, 245 k-points, spin-polarised, 7 steps) on 16 vCPUs (AMD EPYC), summing to 7.3 min.", "r²SCAN single point, 6 runs (8 atoms, spin-polarised, light settings): from 35 s to 2.5 min (both of those: 420 k-points) on 16 vCPUs (AMD EPYC), summing to 11 min.", "r²SCAN single point with band energies, 2 runs (16 atoms, 500 k-points, spin-polarised): 63 s (bands at 16 k-points) and 2.1 min (bands at 364 k-points) on 16 vCPUs (AMD EPYC).", "Together these used 10 vCPU-hours."]}}